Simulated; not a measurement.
{"formula": "CuSCN", "space_group": "R3m", "property": "Seebeck coefficient against doping and temperature", "of": {"carriers": "holes"}, "method": {"name": "Boltzmann equation at a constant relaxation time, on r²SCAN's bands with spin–orbit coupling", "program": "The DFT code and BoltzTraP2 26.3.1"}, "notes": ["BoltzTraP2 interpolated the bands from 292 k-points that symmetry leaves distinct, and misses further points near the edges by about 1 meV.", "Each mass is that of one parabolic band with as many holes and the same conductivity or Seebeck coefficient.", "The values without an axis are for grains of all orientations side by side.", "While one sign of carrier conducts, the coefficient depends on how the relaxation time changes with energy, and not on its length. The second set of values has scattering in proportion to the density of states, which in doped crystals missed measurements by more, nearly always falling short, and sometimes had the wrong sign.", "The highest power factor is sought among the dopings of 10¹⁷ to 10²¹ per cm³ that give the coefficient the carriers' own sign, and leave the Fermi level within 0.5 eV of the gap.", "Doping only moves the Fermi level in the static crystal's bands, which is crude at 10²¹ per cm³. Phonon drag and polarons are left out, and whether the crystal can be so doped or so heated isn't calculated.", "The remaining notes are on the crystal's structure and ground state.", "r²SCAN puts Cu's and Ag's filled d levels too high, so such a compound's gap is typically 0.6 to 1.1 eV too narrow, and can close."], "caution": "Some of these results are doubtful; see the notes after them.", "structure": {"cell": {"a": 3.788, "c": 16.377}, "sites": [["Cu", "3a", 0, 0, 0], ["C", "3a", 0, 0, 0.1862], ["N", "3a", 0, 0, 0.115], ["S", "3a", 0, 0, 0.2876]], "relaxed_in": "r²SCAN", "starting_structure": "a calculated one from the Materials Project"}, "values": {"net_doping_per_cm3": [1e+18, 1e+19, 1e+20, 1e+21], "seebeck_coefficient_microvolt_per_K": {"300 K": [550, 354, 175, 50], "600 K": [648, 450, 257, 95], "900 K": [702, 504, 308, 132]}, "seebeck_coefficient_with_scattering_by_density_of_states_microvolt_per_K": {"300 K": [464, 274, 123, 28], "600 K": [582, 386, 201, 58], "900 K": [641, 443, 250, 85]}, "seebeck_coefficient_by_axis_microvolt_per_K": {"a": {"300 K": [550, 355, 176, 50], "600 K": [649, 451, 258, 95], "900 K": [703, 505, 309, 133]}, "c": {"300 K": [548, 352, 173, 50], "600 K": [646, 448, 255, 94], "900 K": [700, 502, 306, 130]}}, "conductivity_over_relaxation_time_1e18_per_ohm_m_s": {"300 K": [0.029, 0.29, 2.9, 28], "600 K": [0.029, 0.29, 2.9, 27], "900 K": [0.028, 0.28, 2.8, 26]}, "conductivity_over_relaxation_time_by_axis_1e18_per_ohm_m_s": {"a": {"300 K": [0.028, 0.28, 2.8, 28], "600 K": [0.028, 0.28, 2.8, 27], "900 K": [0.027, 0.27, 2.7, 26]}, "c": {"300 K": [0.03, 0.3, 3.0, 28], "600 K": [0.029, 0.29, 2.9, 27], "900 K": [0.028, 0.28, 2.8, 26]}}, "fermi_level_below_the_valence_band_top_eV": {"300 K": [-0.09, -0.03, 0.05, 0.23], "600 K": [-0.25, -0.13, 0.0, 0.21], "900 K": [-0.42, -0.25, -0.06, 0.19]}, "conductivity_mass_in_electron_masses": {"300 K": [0.98, 0.98, 0.98, 1.0], "600 K": [0.99, 0.99, 0.99, 1.0], "900 K": [1.0, 1.0, 1.0, 1.1]}, "seebeck_mass_in_electron_masses": {"300 K": [1.5, 1.6, 1.7, 1.7], "600 K": [1.7, 1.7, 1.7, 1.7], "900 K": [1.7, 1.7, 1.7, 1.7]}, "highest_power_factor_over_relaxation_time_1e10_W_per_m_K2_s": {"300 K": 9.5, "600 K": 26, "900 K": 46}, "doping_at_that_power_factor_per_cm3": {"300 K": 2e+20, "600 K": 5e+20, "900 K": 9e+20}, "seebeck_coefficient_at_that_power_factor_microvolt_per_K": {"300 K": 126, "600 K": 136, "900 K": 140}, "gap_of_these_bands_eV": 2.35}, "ground_state": {"method": "r²SCAN", "program": "dft", "energy_above_hull_meV_per_atom": 286, "magnetic_order": "none"}, "notes_on_the_results": {"notes": ["The bands have a gap of 2.35 eV, against a gap of 2.39 eV without spin–orbit coupling.", "Within 0.3 eV of their top, the valence bands have maxima at the zone-boundary point k = (0, 0, 1.5) (one valley) and at the zone-boundary point k = (0, 0, 1.5) (one valley, 0.04 eV lower). Here k is in the reciprocal axes of the conventional cell. Valleys with a barrier of under 15 meV between them count as one."], "on_the_method": {"known_error": "In our only tests with gaps over 1 eV in r²SCAN, on three oxides and TiCoSb, whose gaps reach 2.2 eV, it fell short of all 14 measured coefficients, typically by a third."}}, "run_times": {"this_property": ["r²SCAN+SOC single point with band energies, 2 runs (4 atoms, 196 k-points): 10 s (bands at 27 k-points) and 16 s (bands at 72 k-points) on 4 vCPUs (AMD EPYC).", "r²SCAN+SOC single point with band energies (4 atoms, 196 k-points, bands at 233 k-points): 12 s on 16 vCPUs (AMD EPYC).", "BoltzTraP2, band interpolation and Boltzmann transport (4 atoms, 8 bands, 292 irreducible k-points): 10 s on 4 vCPUs (Intel Xeon).", "BoltzTraP2, band interpolation and search for valleys (4 atoms, 8 bands, 292 irreducible k-points): 6 s on 4 vCPUs (Intel Xeon).", "Together these used 6.0 vCPU-minutes."]}}